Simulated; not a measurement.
{"formula": "BaZnSe2", "space_group": "Pnma", "property": "dielectric response", "method": {"name": "r²SCAN perturbation theory for the field, and r²SCAN+rVV10 finite displacements for the vibrations, at 0 K", "program": "dft", "known_error": "In our tests against measurements, in r²SCAN, electronic permittivities of main-group and closed-shell compounds were typically 4% too high (65 crystals), and static ones under 20 were 4% off (85, mostly measured at room temperature)."}, "notes": ["The indices and the reflectance, at normal incidence, hold well below the gap and above the vibrations, and the polarisability is by Clausius and Mossotti's relation. A single permittivity is a mean over directions, and the single index and the reflectance follow from the mean electronic permittivity. The principal indices are listed lowest first, and the birefringence is their spread.", "Tensors have x along a and y in the plane of a and b, and a Born tensor is that of the atom at its site's listed position, with a row for each direction of the field. An element's sites are numbered in the structure's order.", "The listed frequencies are harmonic, at Γ and transverse, with each degenerate set given once. Stability away from Γ wasn't calculated.", "The remaining notes are on the crystal's structure and ground state.", "The gap in r²SCAN+rVV10 is typically 20 to 30% too narrow, by our tests."], "values": {"static_permittivity": 11.8, "electronic_permittivity": 5.43, "ionic_permittivity": 6.33, "refractive_index": 2.33, "principal_refractive_indices": [2.302, 2.309, 2.379], "birefringence": 0.077, "reflectance_below_the_gap": 0.16, "electronic_polarisability_Å3_per_formula_unit": 16.5, "static_permittivity_tensor": [[11.7, 0, 0], [0, 14.0, 0], [0, 0, 9.6]], "electronic_permittivity_tensor": [[5.33, 0, 0], [0, 5.66, 0], [0, 0, 5.3]], "born_charges_e": [{"site": "Ba", "mean": 2.65, "tensor": [[2.77, 0, -0.05], [0, 2.77, 0], [0.27, 0, 2.41]]}, {"site": "Zn", "mean": 1.94, "tensor": [[1.64, 0, 0.44], [0, 2.23, 0], [0.44, 0, 1.94]]}, {"site": "Se1", "mean": -2.4, "tensor": [[-2.46, 0, -0.08], [0, -2.82, 0], [-0.06, 0, -1.92]]}, {"site": "Se2", "mean": -2.18, "tensor": [[-1.95, 0, 0.25], [0, -2.18, 0], [0.21, 0, -2.42]]}], "infrared_active_frequencies_cm-1": [44, 57, 63, 73, 89, 89, 101, 121, 131, 134, 146, 158, 162, 179, 179, 241, 255], "permittivity_that_each_adds": [0.02, 0.53, 0.06, 0.29, 0.54, 0.13, 0.2, 2.09, 0.63, 0.75, 0.32, 0.0, 0.02, 0.37, 0.04, 0.3, 0.03], "other_optical_frequencies_cm-1": [36, 42, 44, 57, 69, 73, 76, 77, 83, 84, 84, 86, 108, 109, 112, 112, 123, 125, 128, 134, 134, 139, 143, 157, 175, 177, 258, 267], "highest_polar_longitudinal_frequency_cm-1": 264}, "structure": {"cell": {"a": 7.191, "b": 4.206, "c": 15.316}, "sites": [["Ba", "4c", 0.0472, 0.25, 0.1557], ["Zn", "4c", 0.3903, 0.25, 0.9366], ["Se", "4c", 0.2246, 0.25, 0.5193], ["Se", "4c", 0.272, 0.25, 0.7935]], "relaxed_in": "r²SCAN+rVV10", "starting_structure": "a calculated one from the Alexandria database"}, "ground_state": {"method": "r²SCAN+rVV10", "program": "dft", "energy_above_hull_meV_per_atom": 67, "magnetic_order": "none"}, "notes_on_the_results": {"notes": ["Of the 6.33 that the ions add to the mean permittivity, 2.09 comes from the vibration at 121 cm⁻¹ (kinetic energy 63% Se and 32% Zn), 0.75 from that at 134 cm⁻¹ (70% Se and 29% Ba) and 0.63 from that at 131 cm⁻¹ (68% Se and 32% Ba). The lowest vibration that adds 0.1 or more is at 57 cm⁻¹ (54% Se, 31% Zn and 15% Ba), and adds 0.53. The polar vibrations' mean frequency, weighted by what each adds and taken over inverse squares, is 103 cm⁻¹.", "The lowest optical vibration's kinetic energy is 65% Ba and 33% Se, and the highest one's 56% Zn and 42% Se.", "The structure's symmetry forbids piezoelectricity."]}, "run_times": {"this_property": ["r²SCAN+rVV10 finite-difference Γ-point phonons with their ground state (16 atoms, 30 k-points): 2.5 min on 16 vCPUs (Intel Xeon).", "r²SCAN DFPT permittivity and Born charges with their ground state (16 atoms, 30 k-points, further k-points of its own for the field's response): 2.1 min on 16 vCPUs (Intel Xeon).", "Together these used 73 vCPU-minutes."]}}